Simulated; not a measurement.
{"formula": "MgGeN2", "space_group": "Pna2_1", "property": "Seebeck coefficient against doping and temperature", "of": {"carriers": "holes"}, "method": {"name": "Boltzmann equation at a constant relaxation time, on HSE06's bands with spin–orbit coupling, as our own script fitted them to its levels and r²SCAN's", "program": "The DFT code and BoltzTraP2 26.3.1", "known_error": "In our only tests with gaps over 1 eV in r²SCAN, on three oxides and TiCoSb, whose gaps reach 2.2 eV, it fell short of all 14 measured coefficients, typically by a third."}, "notes": ["BoltzTraP2 interpolated the bands from 123 k-points that symmetry leaves distinct, and misses further points near the edges by about 2 meV.", "Each mass is that of one parabolic band with as many holes and the same conductivity or Seebeck coefficient.", "The values without an axis are for grains of all orientations side by side.", "While one sign of carrier conducts, the coefficient depends on how the relaxation time changes with energy, and not on its length. The second set of values has scattering in proportion to the density of states, which in doped crystals missed measurements by more, nearly always falling short, and sometimes had the wrong sign.", "Doping only moves the Fermi level in the static crystal's bands, which is crude at 10²¹ per cm³. Phonon drag and polarons are left out, and whether the crystal can be so doped or so heated isn't calculated.", "The remaining notes are on the crystal's structure and ground state.", "The gap in r²SCAN is typically 20 to 30% too narrow, by our tests."], "caution": "Some of these results are doubtful; see the notes after them.", "structure": {"cell": {"a": 5.498, "b": 6.606, "c": 5.171}, "sites": [["Mg", "4a", 0.0849, 0.1234, 0], ["Ge", "4a", 0.0736, 0.6258, 0.0078], ["N", "4a", 0.0598, 0.6066, 0.3673], ["N", "4a", 0.1006, 0.1439, 0.406]], "relaxed_in": "r²SCAN", "starting_structure": "a calculated one from the Materials Project"}, "values": {"net_doping_per_cm3": [1e+18, 1e+19, 1e+20, 1e+21], "seebeck_coefficient_microvolt_per_K": {"300 K": [535, 340, 165, 73], "600 K": [669, 471, 282, 135], "900 K": [754, 556, 361, 187]}, "seebeck_coefficient_with_scattering_by_density_of_states_microvolt_per_K": {"300 K": [462, 267, 93, 9], "600 K": [571, 374, 183, 36], "900 K": [649, 451, 256, 81]}, "seebeck_coefficient_by_axis_microvolt_per_K": {"a": {"300 K": [590, 394, 222, 80], "600 K": [716, 518, 324, 148], "900 K": [784, 586, 389, 204]}, "b": {"300 K": [570, 375, 200, 95], "600 K": [710, 512, 320, 157], "900 K": [783, 585, 389, 206]}, "c": {"300 K": [521, 325, 147, 59], "600 K": [644, 446, 257, 119], "900 K": [731, 533, 339, 170]}}, "conductivity_over_relaxation_time_1e18_per_ohm_m_s": {"300 K": [0.028, 0.27, 2.4, 16], "600 K": [0.019, 0.18, 1.8, 13], "900 K": [0.012, 0.12, 1.2, 9.8]}, "conductivity_over_relaxation_time_by_axis_1e18_per_ohm_m_s": {"a": {"300 K": [0.0089, 0.09, 0.95, 11], "600 K": [0.0095, 0.095, 0.95, 8.9], "900 K": [0.0075, 0.075, 0.74, 6.7]}, "b": {"300 K": [0.011, 0.11, 1.1, 12], "600 K": [0.011, 0.11, 1.1, 9.8], "900 K": [0.0084, 0.084, 0.83, 7.5]}, "c": {"300 K": [0.062, 0.61, 5.1, 25], "600 K": [0.036, 0.35, 3.2, 20], "900 K": [0.021, 0.21, 2.0, 15]}}, "fermi_level_below_the_valence_band_top_eV": {"300 K": [-0.1, -0.04, 0.04, 0.17], "600 K": [-0.27, -0.15, -0.03, 0.13], "900 K": [-0.49, -0.31, -0.13, 0.07]}, "conductivity_mass_in_electron_masses": {"300 K": [1.0, 1.0, 1.2, 1.8], "600 K": [1.5, 1.5, 1.6, 2.2], "900 K": [2.3, 2.3, 2.4, 2.9]}, "seebeck_mass_in_electron_masses": {"300 K": [1.4, 1.4, 1.5, 2.5], "600 K": [1.9, 2.0, 2.0, 2.6], "900 K": [2.5, 2.5, 2.6, 2.9]}, "highest_power_factor_over_relaxation_time_1e10_W_per_m_K2_s": {"300 K": 8.5, "600 K": 24, "900 K": 34}, "doping_at_that_power_factor_per_cm3": {"300 K": 9e+20, "600 K": 1e+21, "900 K": 1e+21}, "seebeck_coefficient_at_that_power_factor_microvolt_per_K": {"300 K": 75, "600 K": 135, "900 K": 187}, "with_a_coefficient_of_at_least_100_microvolt_per_K": {"highest_power_factor_over_relaxation_time_1e10_W_per_m_K2_s": {"300 K": 7.8}, "doping_at_that_power_factor_per_cm3": {"300 K": 4e+20}, "seebeck_coefficient_at_that_power_factor_microvolt_per_K": {"300 K": 101}}, "gap_of_these_bands_eV": 4.14}, "ground_state": {"method": "r²SCAN", "program": "dft", "energy_above_hull_meV_per_atom": 0, "magnetic_order": "none"}, "notes_on_the_results": {"notes": ["The bands are r²SCAN's, corrected by a fit to HSE06's own levels at 40 k-points. Near the edges the fit misses a point that is left out of it by about 2 meV, on average.", "The bands have a gap of 4.14 eV, against a gap of 3.35 eV in r²SCAN with spin–orbit coupling.", "Within 0.3 eV of their top, the valence bands have maxima at Γ (one valley), at Γ (one valley, 0.09 eV lower), at the zone-boundary point k = (0, 0.5, 0.5) (one valley, 0.23 eV lower), at Γ (one valley, 0.25 eV lower) and further off at other points. Here k is in the reciprocal axes of the conventional cell. Valleys with a barrier of under 15 meV between them count as one.", "The highest power factor is sought among the dopings of 10¹⁷ to 10²¹ per cm³ that give the coefficient the carriers' own sign, and leave the Fermi level within 0.5 eV of the gap. At 600 and 900 K it is still rising at one of those limits. At 300 K its coefficient is under 100 μV/K in size, so the carriers' own conduction of heat would leave a poor thermoelectric.", "The remaining notes are on the crystal's structure and ground state.", "An estimate puts this formula's other structure higher. It rests on a stored DFT result in the DFT code's r²SCAN+rVV10, shifted by a fit to the scale of the DFT code's r²SCAN. Only the shift depends on a structure that a learned potential relaxed."]}, "run_times": {"this_property": ["r²SCAN+SOC single point with band energies, 4 runs (16 atoms, 54 k-points): from 29 s (bands at 40 k-points) to 93 s (bands at 45 k-points) on 16 vCPUs, summing to 4.2 min.", "Gaussian-process model of a hybrid's correction to the bands, 3 runs: 1 to 2 s each on 4 vCPUs (Intel Xeon), summing to 4 s.", "HSE06+SOC single point with band energies, 2 runs (16 atoms, 24 k-points, light settings): 4.5 min (bands at 12 k-points) and 14 min (bands at 18 k-points) on 16 vCPUs (AMD EPYC).", "BoltzTraP2, band interpolation and Boltzmann transport (16 atoms, 18 bands, 123 irreducible k-points): 6 s on 4 vCPUs (Intel Xeon).", "BoltzTraP2, band interpolation and search for valleys (16 atoms, 18 bands, 123 irreducible k-points): 3 s on 4 vCPUs (Intel Xeon).", "Together these used 6.1 vCPU-hours."]}}